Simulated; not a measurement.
{"formula": "CaPd2F11", "space_group": "I4/mcm", "property": "plasma frequency and Fermi velocity", "method": {"name": "r²SCAN", "program": "The DFT code and BoltzTraP2 26.3.1", "known_error": "In our tests on 28 metals, its plasma frequencies missed the measured ones by 13% in the median and were mostly too high, most of all in the magnets Fe and FeSn, at 1.7 and 2.6 times the measured."}, "notes": ["BoltzTraP2 interpolated the bands from 2601 irreducible k-points. The sums over the Fermi surface are at 300 K, without spin–orbit coupling. The plasma frequency is Drude's, unscreened. All electrons are taken to have one mean free path λ, which isn't calculated. Correlations that make electrons heavier are left out.", "These are the figures of the magnetic order that is given, and can change much with that order.", "The remaining notes are on the crystal's structure and ground state.", "Without a U, r²SCAN can turn an insulating oxide or halide with moments into a metal.", "r²SCAN can give a metal moments that are too large, or that the real one lacks, and can choose the wrong order."], "caution": "The crystal's structure or ground state is in some doubt; see the notes after the results.", "structure": {"cell": {"a": 8.757, "c": 10.24}, "sites": [["Ca", "4a", 0, 0, 0.25], ["Pd", "8h", 0.162, 0.662, 0], ["F", "4d", 0, 0.5, 0], ["F", "8h", 0.309, 0.809, 0], ["F", "32m", 0.0568, 0.2261, 0.3692]], "relaxed_in": "r²SCAN", "starting_structure": "a calculated one from the Alexandria database"}, "values": {"plasma_frequency_eV": 0.76, "rms_fermi_velocity_1e5_m_per_s": 0.64, "resistivity_times_mean_free_path_1e-16_ohm_m2": 60.0, "lowest_plasma_frequency_eV": 0.48, "highest_plasma_frequency_eV": 0.86, "resistivity_times_mean_free_path_along_best_axis_1e-16_ohm_m2": 47.8, "resistivity_times_mean_free_path_along_worst_axis_1e-16_ohm_m2": 123, "spin_polarisation_of_current_percent": -99}, "ground_state": {"method": "r²SCAN", "program": "dft", "energy_above_hull_meV_per_atom": 31, "magnetic_order": "ferromagnetic", "kind_of_order_is_decided_in_this_method": false}, "notes_on_the_results": {"notes": ["The plasma frequency is 0.86 eV in the ab plane and 0.48 along c, with a root mean square of 0.76.", "The resistivity times λ is 47.8 × 10⁻¹⁶ Ω m² in the ab plane and 123 along c, with a harmonic mean of 60.0.", "The mean plasma frequency is 0.05 eV for the majority spin and 0.76 eV for the minority spin, which add in squares. In these sums the two spins have 0.00 and 0.74 states per eV and atom. With one relaxation time, the current's spin polarisation is 99%, in favour of the minority spin.", "The remaining notes are on the crystal's structure and ground state.", "The magnetic order is undecided, since the lowest states are too close to rank with confidence.", "The ground state's Fermi level lies about 0.2 eV below a gap of about 1.6 eV, with 2 holes between them for every 28 atoms."]}, "run_times": {"this_property": ["r²SCAN single point with band energies, 21 runs (28 atoms, 6×6×6 k-mesh, spin-polarised): from 24 s (bands at 27 k-points) to 98 s (bands at 320 k-points) on 16 vCPUs (AMD EPYC), summing to 23 min.", "BoltzTraP2, band interpolation and Boltzmann transport, 6 runs (28 atoms, 20 bands): from 4 s (150 irreducible k-points) to 61 s (2,601 irreducible k-points) on 4 vCPUs (AMD EPYC), summing to 92 s.", "Together these used 6.3 vCPU-hours."]}}